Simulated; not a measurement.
{"formula": "Sr2ScNpO6", "space_group": "P2_1/c", "property": "magnetic ground state among collinear orders", "method": {"name": "r²SCAN+U (U = 1 eV on Np)", "program": "dft", "known_error": "Our tests don't give its error for the magnetic order of a compound of Np or Pu, and it can choose the wrong order, or give one to a crystal that really has none."}, "notes": ["The moments are spins alone, and a site's is that within a sphere whose radius is about 0.4 of its atom's shortest bond.", "A label such as O1 counts that element's sites, in the structure's order.", "The values with spin–orbit coupling rest on a further run, with no atom moved and the spins started along c. All the others leave it out. A small change in an actinide's spin doesn't show that the coupling matters little.", "The moments on neptunium are the spins alone, without the orbital moment, which opposes the spin and is usually as large or larger. The real moments on neptunium, and their order, may be quite different, or they may vanish.", "With spin–orbit coupling a gap in r²SCAN+U is usually too narrow, so it needn't be nearer the real one than the gap without."], "caution": "Some of these results are doubtful; see the notes after them.", "values": {"magnetic_order": "antiferromagnetic", "kind_of_order_is_decided_in_this_method": true, "net_moment_μB_per_formula_unit": 0.0, "site_moments_μB": {"Np": [1.83, -1.83], "O1": [0.03, -0.03], "O2": [0.04, -0.04], "O3": [0.03, -0.03]}, "with_spin_orbit": {"sizes_of_spin_moments_μB": {"Np": 1.71}}, "without_it_on_the_same_k_points": {"sizes_of_spin_moments_μB": {"Np": 1.83}}, "list_of_orders": [{"order": "the ground state's order (spins opposed in 3/5 of the Np–Np pairs at 5.86 Å and none at 5.89 Å)", "energy_meV_per_magnetic_atom": -0.7}, {"order": "spins opposed in 2/5 of the Np–Np pairs at 5.86 Å and none at 5.89 Å", "energy_meV_per_magnetic_atom": -0.1}, {"order": "spins opposed in 2/5 of the Np–Np pairs at 5.86 Å and all at 5.89 Å", "energy_meV_per_magnetic_atom": -0.1}, {"order": "parallel spins", "energy_meV_per_magnetic_atom": 0}]}, "structure": {"cell": {"a": 5.855, "b": 5.887, "c": 10.144, "beta": 125.41}, "sites": [["Sr", "4e", 0.2421, 0.0356, 0.7493], ["Sc", "2a", 0, 0, 0], ["Np", "2d", 0.5, 0, 0.5], ["O", "4e", 0.1666, 0.2109, 0.4585], ["O", "4e", 0.2427, 0.7103, 0.4564], ["O", "4e", 0.3315, 0.0231, 0.2486]], "relaxed_in": "r²SCAN+U (U = 1 eV on Np)", "starting_structure": "a calculated one from the Alexandria database"}, "ground_state": {"method": "r²SCAN+U", "program": "dft", "energy_above_hull_meV_per_atom": 0}, "notes_on_the_results": {"notes": ["By their coarse meshes of k-points, the list's energies can be several meV off.", "The lowest orders that were compared lie within 1 meV per magnetic atom of each other, so in this method the crystal would order only below about 10 K, if at all, unless other pairs of spins couple more strongly.", "Spins are opposed in 3/5 of the Np–Np pairs at 5.86 Å and in none at 5.89 Å. The spins form alternating (1 0 −2) layers, 4.8 Å apart.", "This is the lowest state found from nine collinear starts. The list's distances and energies, per Np, are from rougher runs with fewer k-points, on the structure relaxed from parallel spins. With the full k-points, and relaxed only where that promised a gain, this state lies 0.7 meV per Np below parallel spins. Relaxing this order promised next to no gain, so its structure is the one to which the parallel start relaxed. The list leaves out further states, from +0.2 up.", "The electrons with a U may settle in several states, and this is the lowest that a search found in this cell.", "The ground state's band edges weren't searched for again with spin–orbit coupling, so its gap with that may be too wide."]}}